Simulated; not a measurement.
{"formula": "Na2Se", "space_group": "Fm-3m", "property": "the gap and the moments in a hybrid functional", "method": {"name": "a hybrid functional, starting from the crystal as relaxed in r²SCAN+rVV10", "program": "dft", "settings": {"hybrid": "PBE0"}, "run_in": "PBE0", "as_run": ["The DFT code calculated the crystal as relaxed in r²SCAN+rVV10, with no atom moved, in PBE0, which has 25% exact exchange at every range, with the rest of exchange and correlation from PBE."], "in_general": "Bands and any moments are made self-consistent in the hybrid from the ground state's magnetic order, with atoms held and without spin–orbit coupling. The less a crystal screens, the more exact exchange it needs. In our tests against 125 nonmagnetic solids' measured gaps, HSE06 was mostly nearer where PBE0 gave under 5 eV, which averaged 0.5 too wide. PBE0 was nearer above. Beyond 6.5 eV both fell short. The DFT code gives the levels and the moments, and our own scripts find the band edges among them."}, "notes": ["The DFT code calculated the crystal as relaxed in r²SCAN+rVV10, with no atom moved, in PBE0, which has 25% exact exchange at every range, with the rest of exchange and correlation from PBE."], "values": {"band_gap_by_PBE0_in_eV": 3.69}, "structure": {"cell": {"a": 6.751}, "sites": [["Na", "8c", 0.25, 0.25, 0.25], ["Se", "4a", 0, 0, 0]], "relaxed_in": "r²SCAN+rVV10", "starting_structure": "a measured one from the Crystallography Open Database"}, "notes_on_the_results": {"notes": ["Band gap (PBE0): 3.69 eV, direct, at Γ. r²SCAN+rVV10's own gap is 2.63 eV, and direct."]}, "run_times": {"this_calculation": ["PBE0 single point with band energies (3 atoms, 5×5×5 k-mesh, bands at 2 k-points): 8 s on 16 vCPUs (AMD EPYC)."]}}